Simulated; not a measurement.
{"formula": "CaYAgZn", "space_group": "P4mm", "property": "surface energy and work function", "of": {"face": "(1 1 0)", "termination": "CaYAgZn, with CaYAgZn at 2.56 Å beneath it as cut"}, "method": {"name": "r²SCAN on a slab", "program": "dft", "known_error": "In our r²SCAN tests, work functions were 0.2 eV too low on average and up to 0.7 (37 faces of 16 crystals), and five elements' mean surface energies within 21% of measurement; compounds' are untested."}, "notes": ["The surface stress is rough: in our test on one face of a metal, it went from 0.8 to 1.9 N/m with the mesh and the thickness.", "The cut breaks 5.3 Ag–Ag (3.62 Å), 5.3 Ca–Ag (3.25 Å), 5.3 Ca–Ca (3.62 Å), 5.3 Ca–Zn (3.22 Å), 5.3 Y–Ag (3.09 Å), 5.3 Y–Y (3.62 Å) and 5.3 Y–Zn (3.04 Å) bonds per nm², for the two new faces together.", "The slab is bare and stoichiometric. A learned potential (PET-OMat) chose its cut and starting positions, from which r²SCAN relaxed it. A reconstruction may have been missed, and no other thickness was tried."], "values": {"surface_energy_J_per_m2": 0.91, "work_function_eV": 3.18, "tensile_surface_stress_averaged_over_directions_N_per_m": 0.6, "outer_atoms_move_out_from_slab_middle_A": {"Ca": 0.12, "Y": -0.03, "Ag": -0.24, "Zn": -0.14}}, "structure": {"cell": {"a": 3.622, "c": 7.307}, "sites": [["Ca", "1a", 0, 0, 0], ["Y", "1a", 0, 0, 0.4904], ["Ag", "1b", 0.5, 0.5, 0.7266], ["Zn", "1b", 0.5, 0.5, 0.2664]], "relaxed_in": "r²SCAN", "starting_structure": "a calculated one from the Alexandria database", "slab": {"atoms": 24, "thickness_A": 15.4, "surface_cell": {"a": 5.12, "b": 7.31, "gamma": 90.0}}}, "ground_state": {"method": "r²SCAN", "program": "dft", "energy_above_hull_meV_per_atom": 35, "magnetic_order": "none"}, "run_times": {"this_property": ["The learned potential PET-OMat, first guess at the structure, which DFT may not use (4 atoms): 10 s on 4 vCPUs (AMD EPYC).", "The learned potential PET-OMat, screening and relaxations of candidate slabs, 3 runs (at most 112 atoms): from 18 s (1 face) to 1.8 min (14 faces) on 16 vCPUs (AMD EPYC), summing to 2.5 min.", "r²SCAN relaxation in a fixed cell, 4 runs (cell with vacuum, 4 steps): from 13 s (16 atoms, 64 k-points) to 53 s (32 atoms, 30 k-points) on 16 vCPUs, summing to 2.2 min.", "r²SCAN relaxation in a fixed cell (8 atoms, 100 k-points, cell with vacuum, 4 steps): 39 s on 4 vCPUs (Intel Xeon).", "r²SCAN single point, 4 runs (cell with vacuum): from 13 s (16 atoms, 121 k-points) to 97 s (32 atoms, 60 k-points) on 16 vCPUs, summing to 3.1 min.", "r²SCAN single point, 6 runs: from 24 s (4 atoms, 2,025 k-points) to 83 s (4 atoms, 2,288 k-points) on 4 vCPUs (Intel Xeon), summing to 5.0 min.", "Together these used 2.5 vCPU-hours.", "These runs were for 5 cuts of its faces together."]}}